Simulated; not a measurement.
{"formula": "Ta4W3Mo", "space_group": "Pmmm", "property": "optical response and colour of a metal", "method": {"name": "r²SCAN", "program": "dft", "known_error": "In our tests on 21 metals, its reflectance near 633 nm missed the measured one by 4 percentage points in the median, but by 19 to 28 in copper, TiN and AuAl₂, and in an earlier test by 38 in VN."}, "notes": ["The spectrum is that of independent particles, without local fields or spin–orbit coupling. The free electrons' damping isn't calculated, but taken as 0.1 eV. The transitions between bands are smeared by 0.1 eV, and their lifetimes, which would smooth peaks and dips, are left out.", "A reflectance is a flat surface's at normal incidence, and the colour is that of its mirror reflection in daylight. They and ε are means over polarisations. The film is free-standing and has that mean ε, and the sunlight is AM1.5G. The sphere is far smaller than the wavelength, and a value for a range is a mean over photon energy.", "The lowest plasmon is taken as the first energy at which ε₁ rises through zero with an ε₂ under 2, or under 5 if that zero is sharp. The strongest peak of energy loss can lie far higher. Over 8 eV ε₁ often grazes zero, so the plasmon can be many eV wide, and another zero could have counted. Its energy hasn't been tested against measurement."], "structure": {"cell": {"a": 3.231, "b": 4.558, "c": 9.11}, "sites": [["Ta", "1a", 0, 0, 0], ["Ta", "1c", 0, 0, 0.5], ["Ta", "2r", 0, 0.5, 0.2511], ["W", "1f", 0.5, 0.5, 0], ["W", "2s", 0.5, 0, 0.2493], ["Mo", "1h", 0.5, 0.5, 0.5]], "relaxed_in": "r²SCAN", "starting_structure": "a calculated one from the Alexandria database"}, "values": {"unscreened_plasma_energy_of_free_electrons_eV": 7.55, "least_unscreened_plasma_energy_over_polarisations_eV": 7.09, "polarisation_of_plasmon_and_onset": "none, as they are those of the mean ε", "lowest_plasmon_eV": 14.97, "interband_onset_eV": null, "reflectance_percent": {"450 nm": 49, "550 nm": 48, "633 nm": 53, "650 nm": 55}, "permittivity_at_633_nm": {"ε1": -3.0, "ε2": 15}, "interband_ε2": {"0.5 eV": 30, "0.75 eV": 23, "1 eV": 23, "1.25 eV": 23, "1.5 eV": 24, "2 eV": 14, "3 eV": 18, "5 eV": 21}, "plasmonic_quality_−ε1/ε2_at_633_nm": 0.2, "colour_CIELAB": {"L*": 75, "a*": 4, "b*": 0, "C*": 4}, "sunlight_absorbed_by_an_opaque_piece_percent": 35, "daylight_through_a_10_nm_film_percent": 28, "width_of_hyperbolic_range_eV": 0.0, "absorption_of_a_small_sphere_in_water_um2_per_um3": {"400 to 700 nm": 14, "700 to 1350 nm": 4.4}, "mean_interband_ε2_from_800_to_2500_nm": 23}, "ground_state": {"method": "r²SCAN", "program": "dft", "energy_above_hull_meV_per_atom": 12, "magnetic_order": "none"}, "notes_on_the_results": {"notes": ["The DFT code found the electrons' ground state again for the spectrum, with its own PAW datasets, at the structure that an earlier build had relaxed. Since the spectrum nears the absorption edge of a shell in those datasets' cores, the DFT code then generated new datasets on the fly, with more valence electrons, and repeated the SCF. The spectrum is from those. The spectrum's ε₁ includes, at each photon energy, the part from the empty bands above those that are summed, and from the atoms' cores where their datasets allow that.", "The free electrons' plasma energy is 7.55 eV (7.9 along a, 7.7 along b and 7.1 along c). The mean ε₁ first rises through zero at 2.13 eV, but with an ε₂ of 15 that is too damped to count as a plasmon. The lowest zero that is sharp, or has little loss, is the plasmon at 14.97 eV.", "Up to 8 eV, the mean ε₂ of the transitions between bands has local peaks of 18 at 3.3 eV and 21 at 5.0 eV. It is already over 1 at 0.3 eV, the lowest energy that is looked at, so no onset is given. A clear window, in which it stays under 1 just above the plasmon, is looked for only where the plasmon lies under 5 eV.", "The absorption of a small sphere of it in water has no strong, clear peak between 0.5 and 5 eV. The sphere's plasmon needs ε₁ near −3.5 and a small ε₂."]}, "run_times": {"this_property": ["r²SCAN single point with independent-particle optics (8 atoms, 420 k-points, 83 empty bands, k·p interpolation between 210 of the k-points): 5.2 min on 16 vCPUs (Intel Xeon)."]}}